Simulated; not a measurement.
{"what": "the Hf 4f and O 1s XPS lines at a defect", "defect": "Hf in place of Zn", "passivant": "H", "place": "2.1 Å into the amorphous InGaZn₄O₇ from interface 1, amorphous InGaZn₄O₇ under amorphous HfO₂", "stack": "amorphous HfO₂ on amorphous InGaZn₄O₇", "series": ["XPS lines: H beside an impurity on one Zn site of amorphous InGaZn₄O₇ (at Zn28) in a stack of amorphous HfO₂ on amorphous InGaZn₄O₇, by the impurity"], "model": "The clean cell has 263 atoms and is 11.0 × 11.0 Å in the plane. It repeats 14 Å of amorphous InGaZn₄O₇ and 12 Å of amorphous HfO₂, with no vacuum. The periodic stack has 14 Å of amorphous InGaZn₄O₇ and 12 Å of amorphous HfO₂, with two abrupt interfaces and no hydrogen. Both glasses were melted and quenched together, with walls to keep their cations from mixing, on the learned potential NEP89, and then annealed on the learned potential PET-MAD, while a restraint kept the layers from polarising along the normal. This one was chosen from 10 that r²SCAN relaxed, by their energies, gaps, built-in fields and odd coordinations. r²SCAN aged it by keeping whichever of 560 local disturbances lowered it, and relaxed its atoms and its period at a fixed area. It is one model of many possible local structures.", "method": "XPS binding energies by ΔSCF in VASP 6.6.1, with plane waves to 420 eV and PAW potentials, in the screened hybrid HSE06, the meta-GGA r²SCAN and the GGA PBEsol, each self-consistent. A binding energy is the total energy with one core electron taken from one atom, less the ground state's, with the atoms held. The valence electrons relax about the hole. The hole is spherical and has no spin, and the other core electrons are frozen, so there are no multiplets, spin–orbit splittings, satellites or widths. The structures were relaxed beforehand in our DFT code's HSE06. The runs have the one k-point (¼, ¼, ¼). The electron leaves the cell, and the hole's periodic images are removed by this study's own solution of Komsa and Pasquarello's model, with the layers' calculated optical permittivities. That leaves a lone hole at its nearest interface, with the thick layer on each side going on for ever, and with any layer of under 8.5 Å between them as it is. No layer has free carriers. The defect has the lowest form that a search found near its site, from starts that were built by rule or proposed by learned potentials. It's named as it was built, and its bonds show what it became. Only a few of the added and near atoms have a hole. Most near ones were picked for a bond to an added atom or for the largest change of their potential in our DFT code, so they aren't typical. Each charge has the spin that a search for lower electronic states found in our DFT code, and keeps it with the hole. Of the charges that stayed at the defect, those given are up to three that HSE06 has lowest as the Fermi level crosses the upper half of the gap of amorphous InGaZn₄O₇, with the one at its top, and the neutral one of a bare O vacancy. None under −4 was tried, and those over +4 only for some impurities and added protons. The defect's own images are removed by that model too, with static permittivities, and its cell is lined up with the clean stack at the far atoms. The PAW files are Ga_d, H, Hf_sv_GW, In_d, O and Zn. VASP's warning from BRMIX comes once, as a charged cell's run starts from neutral atoms' densities, and is harmless there. Where mixing didn't settle, a run went on by direct minimisation, and any error from FEXCP is that first try's.", "known_errors": "Against measurements, this study's HSE06 values (r²SCAN's at metals) were off on average by 0.32 eV (28.4%) in 55 shifts of atoms at interfaces or defects (with the right sign in 50 of the 51 of 0.3 eV or more), 0.33 eV (12.1%) in 16 shifts between layers (with the right sign in 16 of the 16 of 0.3 eV or more) and 0.42 eV (42% of a typical shift of 1 eV) in 38 lines counted from another element's or from a metal's Fermi level. Our marks are 25% with nine right signs in ten for each of the first two groups, and 0.5 eV for the third. By those, the first misses. Without GeO₂'s values, whose miss led us to change Ge's PAW file, the first group was 0.29 eV (26.6%) off, and the first misses. 49 more measured values have no calculated one. A measured peak's assignment to a bonding is itself often inferred, and some were measured on another shell, as Ga's and Ge's 3d. Of the shifts in the first two groups, O's 12 were 0.50 eV (32.1%) off. As a test of the frozen core, HSE06's shifts between gas molecules were set against all-electron ΔSCF in PySCF: Hf 4f was, on average over 3 shifts, 0.29 eV (21%) too large; O 1s was, on average over 15 shifts, 0.02 eV (1%) off. In r²SCAN, a cell of twice the area moved six shifts in three clean stacks by up to 0.04 eV (4% of a shift of 1 eV), and a 4 × 4 mesh of k-points by up to 0.01. A shift between two layers includes this model's interface dipole. Its error can only be judged from the band offsets, which have the functional's own error too. Over this study's defects the size checks average 0.02, 0.03 and 0.07 eV at charges 0, ±1 and ±2 (about 9, 3 and 6% of the initial-state changes), though far-reaching forms have none. At ±3 and ±4, where few have one, the correction for the defect's images averages 0.4 eV (25%). No higher charge has one, so those are the least sure. ", "notes": ["With the defect in charge +3, 18 bonds beyond the defect's own atoms have formed or broken, so the changes include a rearrangement of the stack."], "conventions": "A shift is positive where the binding energy is higher, and counts from a layer's mean line in the clean stack: Hf 4f and O 1s from that of the amorphous HfO₂ and O 1s from that of the amorphous InGaZn₄O₇. A mean line is that of the layer's regular inner atoms, with their mean initial state and the mean screening of up to three of them. A shift's initial-state part is that of the core's Kohn–Sham level in the ground state, and its final-state part is the rest, which comes from how the hole is screened. Where both layers have an element, each atom's shift counts from the layer in which it lies. No shift between the two layers is given, since this model's interface dipole is probably far from a real stack's. Each binding energy is calculated as a difference from the same line in a gas, and put on an absolute scale by the measured O 1s at 539.9 eV in H₂O (as given in Huang, J. Chem. Theory Comput., 20, 7990, 2024). A shift uses no measured value. The valence edge of amorphous InGaZn₄O₇ is its bulk's, at the layer's middle in the clean stack, in each functional's own bands, and a crystal's includes spin–orbit coupling. Its distance from this cell's last filled level is our DFT code's, with r²SCAN's for PBEsol. A measurement from the Fermi level is higher by that level's height over the edge. An IAO charge is an atom's charge in our DFT code's intrinsic atomic orbitals, in HSE06, without the hole. Atoms keep their numbers in the clean stack. A depth counts from the plane that divides two layers, which an interface's own atoms can lie on either side of. Interface 1 is amorphous InGaZn₄O₇ under amorphous HfO₂. Interface 2 is amorphous InGaZn₄O₇ over amorphous HfO₂. Added atoms follow the last. A change is an atom's binding energy with the defect, less its own in the clean stack. Places in Å count from the defect's centre, with z across the layers. In the model of the images the defect is three Gaussian charges of either sign, at that centre and 4 Å above and below it, which add up to its own and are fitted to the far atoms' levels.", "mean_lines_of_the_clean_stack": [{"line": "O 1s", "layer": "amorphous InGaZn₄O₇", "inner_atoms": 44, "of_which_a_hole_counts_in_the_mean": 3, "shift_eV": "the zero", "O 1s binding energy from the valence edge of amorphous InGaZn₄O₇, eV": {"HSE06": 527.89, "r²SCAN": 528.72, "PBEsol": 529.04}, "standard_deviation_of_their_initial_state_shifts_in_PBEsol_eV": 0.29, "slope_of_the_layer's_initial_state_shifts_along_z_in_PBEsol_eV_per_nm": -0.12, "part of the line that is screening by the other layers, in the continuum model, eV": -0.01}, {"line": "Hf 4f", "layer": "amorphous HfO₂", "inner_atoms": 21, "of_which_a_hole_counts_in_the_mean": 3, "shift_eV": "the zero", "Hf 4f binding energy on a scale that puts the mean O 1s line of the amorphous HfO₂ at 531 eV, less that of gaseous HfF₄ from the vacuum, eV": {"HSE06": -7.97, "r²SCAN": -7.9, "PBEsol": -8.04}, "standard_deviation_of_their_initial_state_shifts_in_PBEsol_eV": 0.26, "slope_of_the_layer's_initial_state_shifts_along_z_in_PBEsol_eV_per_nm": 0.15, "part of the line that is screening by the other layers, in the continuum model, eV": 0.01}, {"line": "O 1s", "layer": "amorphous HfO₂", "inner_atoms": 39, "of_which_a_hole_counts_in_the_mean": 3, "shift_eV": "the zero", "standard_deviation_of_their_initial_state_shifts_in_PBEsol_eV": 0.27, "slope_of_the_layer's_initial_state_shifts_along_z_in_PBEsol_eV_per_nm": 0.15, "part of the line that is screening by the other layers, in the continuum model, eV": 0.01}], "the_same_atoms_in_the_clean_stack": [{"atom": "O124", "place": "5.5 Å into the amorphous InGaZn₄O₇ from interface 1", "bonds_angstrom": {"Zn59": 1.947, "In20": 2.114, "Zn40": 2.118, "Zn47": 2.14}, "iao_charge": -1.19, "O 1s shift, eV": {"HSE06": -0.24, "r²SCAN": -0.22, "PBEsol": -0.22}, "parts_of_PBEsol's_shift_eV": {"initial_state": -0.11, "final_state": -0.11}}, {"atom": "O230", "place": "3.3 Å into the amorphous InGaZn₄O₇ from interface 1", "bonds_angstrom": {"Ga7": 1.833, "In21": 2.055, "Zn28": 2.063}, "bond_angles_degrees": [93, 105, 161], "iao_charge": -0.98, "O 1s shift, eV": {"HSE06": 0.0, "r²SCAN": 0.0, "PBEsol": -0.04}, "parts_of_PBEsol's_shift_eV": {"initial_state": -0.19, "final_state": 0.15}}], "with_the_defect": [{"charge": "+3", "net_spin_moment_mu_B": 0, "Fermi levels at which our DFT code's HSE06 has it lowest of the charges that stayed at the defect, in eV over the valence edge of amorphous InGaZn₄O₇ where that layer comes nearest, in a gap of 2.47 eV": [0.0, 2.47], "place": "3.5 Å into the amorphous InGaZn₄O₇ from interface 1", "new_bonds_angstrom": {"Zn29–O122": 2.04, "Zn32–O199": 2.24, "Zn53–O190": 2.06, "Zn59–O92": 2.12, "O80–Hf167": 2.2, "O92–Hf264": 2.1, "O117–Hf264": 2.08, "O122–Hf264": 2.17, "O124–H265": 0.99, "O129–Hf264": 2.02, "O131–Hf175": 2.63, "O137–Hf264": 2.05, "Hf171–O202": 2.79, "Hf181–O237": 2.44, "O230–Hf264": 2.15}, "broken_bonds_angstrom": {"Zn32–O92": 3.27, "Zn36–O190": 2.98, "Zn40–O124": 2.93, "Zn47–O124": 2.72, "Zn53–O92": 3.32, "O80–Hf159": 3.35, "O117–Hf182": 3.34, "Hf147–O229": 2.84, "Hf164–O233": 3.0, "Hf181–O251": 2.96}, "atoms_with_a_hole": [{"atom": "Hf264", "which": "added", "place": "2.0 Å into the amorphous InGaZn₄O₇ from interface 1", "bonds_angstrom": {"O129": 2.024, "O137": 2.046, "O117": 2.075, "O92": 2.101, "O230": 2.151, "O122": 2.173}, "iao_charge": 1.51, "Hf 4f shift, eV": {"HSE06": 0.53, "r²SCAN": 0.47, "PBEsol": 0.42}, "parts_of_PBEsol's_shift_eV": {"initial_state": 0.46, "final_state": -0.04}}, {"atom": "O124", "which": "bonded to the added H", "place": "5.0 Å into the amorphous InGaZn₄O₇ from interface 1", "bonds_angstrom": {"H265": 0.994, "Zn59": 2.011, "In20": 2.098}, "bond_angles_degrees": [98, 118, 119], "iao_charge": -0.95, "O 1s shift, eV": {"HSE06": 1.53, "r²SCAN": 1.49, "PBEsol": 1.29}, "parts_of_PBEsol's_shift_eV": {"initial_state": 0.71, "final_state": 0.58}, "change_eV": {"HSE06": 1.77, "r²SCAN": 1.71, "PBEsol": 1.5}, "parts_of_PBEsol's_change_eV": {"initial_state": 0.82, "final_state": 0.68}}, {"atom": "O230", "which": "bonded to the added Hf", "place": "3.3 Å into the amorphous InGaZn₄O₇ from interface 1", "bonds_angstrom": {"Ga7": 1.879, "In21": 2.128, "Hf264": 2.151}, "bond_angles_degrees": [98, 100, 160], "iao_charge": -0.83, "O 1s shift, eV": {"HSE06": 0.71, "r²SCAN": 0.68, "PBEsol": 0.6}, "parts_of_PBEsol's_shift_eV": {"initial_state": 0.45, "final_state": 0.15}, "change_eV": {"HSE06": 0.71, "r²SCAN": 0.68, "PBEsol": 0.64}, "parts_of_PBEsol's_change_eV": {"initial_state": 0.64, "final_state": 0.0}}], "near_atoms_angstrom": {"H265": [0.22, -0.18, -1.5], "Hf264": [-0.22, 0.18, 1.5], "O230": [-1.75, -0.7, 0.27], "O124": [1.04, -0.74, -1.48], "O92": [1.58, 1.14, 0.97], "O100": [-0.8, 1.03, -1.94], "O122": [1.39, -1.29, 1.44], "O137": [-1.02, 1.97, 0.9], "Zn59": [2.34, 0.7, -0.96], "In20": [0.98, -2.52, -0.36], "In21": [-2.48, 1.08, -0.63], "O129": [-1.03, -0.98, 2.94], "Ga9": [2.8, -0.08, 1.84], "O132": [1.82, 2.53, -1.38], "O117": [-0.06, 1.27, 3.26], "Ga4": [0.22, 2.58, -2.41], "Zn47": [-0.53, -0.1, -3.61], "Zn37": [-1.35, 2.82, 2.78], "O79": [0.8, 1.62, -3.99]}, "PBEsol's initial-state changes of the near atoms' lines, with no hole, eV": {"O230 1s": 0.64, "O124 1s": 0.82, "O92 1s": 0.4, "O100 1s": 0.66, "O122 1s": 0.26, "O137 1s": 0.2, "Zn59 2p": -0.11, "In20 3d": 0.54, "In21 3d": 0.46, "O129 1s": 0.4, "Ga9 2p": 0.52, "O132 1s": 0.06, "O117 1s": 0.37, "Ga4 2p": 0.4, "Zn47 2p": 0.62, "Zn37 2p": 0.48, "O79 1s": 0.56}}], "agreement_of_the_functionals_on_the_changes": {"margin": 0.1, "all methods": {"on_each_atom's_sign": {"agree": 2, "disagree": 0}, "on_each_pair's_order": {"agree": 1, "disagree": 0}}, "r²SCAN against HSE06": {"on_each_atom's_sign": {"agree": 2, "disagree": 0}, "on_each_pair's_order": {"agree": 1, "disagree": 0}, "mean_difference": -0.045, "mean_absolute_difference_as_percent_of_the_mean_size": 3.6, "mean_absolute_difference_in_changes_between_atoms_as_percent_of_their_mean_size": 2.8}, "PBEsol against HSE06": {"on_each_atom's_sign": {"agree": 2, "disagree": 0}, "on_each_pair's_order": {"agree": 1, "disagree": 0}, "mean_difference": -0.17, "mean_absolute_difference_as_percent_of_the_mean_size": 13.7, "mean_absolute_difference_in_changes_between_atoms_as_percent_of_their_mean_size": 18.9}}, "median minutes for one hole on 32 CPUs, with each functional starting from the last one's orbitals": {"PBEsol": 8.1, "r²SCAN": 8.0, "HSE06": 78.4}, "run_times": ["single points of the ground state in VASP, in PBEsol, then r²SCAN, then HSE06, 2 runs (263 to 264 atoms): 6,777 to 7,205 s each on 32 vCPUs (AMD EPYC).", "single points with a core hole in VASP, in PBEsol, then r²SCAN, then HSE06, 14 runs (263 to 264 atoms): 3,992 to 8,199 s each on 32 vCPUs (AMD EPYC, Intel Xeon)."]}